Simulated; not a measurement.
{"formula": "Ag4Br5F2", "space_group": "C2/m", "property": "plasma frequency and Fermi velocity", "method": {"name": "r²SCAN+rVV10", "program": "The DFT code and BoltzTraP2 26.3.1", "known_error": "In our tests on 28 metals, its plasma frequencies missed the measured ones by 13% in the median and were mostly too high, most of all in the magnets Fe and FeSn, at 1.7 and 2.6 times the measured."}, "notes": ["BoltzTraP2 interpolated the bands from 1783 irreducible k-points. The sums over the Fermi surface are at 300 K, without spin–orbit coupling. The plasma frequency is Drude's, unscreened. All electrons are taken to have one mean free path λ, which isn't calculated. Correlations that make electrons heavier are left out.", "These are the figures of the magnetic order that is given, and can change much with that order.", "The remaining notes are on the crystal's structure and ground state.", "Without a U, r²SCAN+rVV10 can turn an insulating oxide or halide with moments into a metal.", "r²SCAN+rVV10 can give a metal moments that are too large, or that the real one lacks, and can choose the wrong order."], "structure": {"cell": {"a": 13.011, "b": 3.721, "c": 10.584, "beta": 97.35}, "sites": [["Ag", "4i", 0.2082, 0, 0.661], ["Ag", "4i", 0.3669, 0, 0.0567], ["Br", "2a", 0, 0, 0], ["Br", "4i", 0.155, 0, 0.35], ["Br", "4i", 0.431, 0, 0.3342], ["F", "4i", 0.2224, 0, 0.8949]], "relaxed_in": "r²SCAN+rVV10", "starting_structure": "a calculated one from the Alexandria database"}, "values": {"plasma_frequency_eV": 1.73, "rms_fermi_velocity_1e5_m_per_s": 2.47, "resistivity_times_mean_free_path_1e-16_ohm_m2": 49.4, "lowest_plasma_frequency_eV": 0.28, "highest_plasma_frequency_eV": 2.84, "resistivity_times_mean_free_path_along_best_axis_1e-16_ohm_m2": 20.4, "resistivity_times_mean_free_path_along_worst_axis_1e-16_ohm_m2": null}, "ground_state": {"method": "r²SCAN+rVV10", "program": "dft", "energy_above_hull_meV_per_atom": 8, "magnetic_order": "antiferromagnetic"}, "notes_on_the_results": {"notes": ["The plasma frequency is 2.84 eV along b, 0.92 along a and 0.28 normal to the ab plane, with a root mean square of 1.73. On their own k-mesh, these sums have 0.43 states per eV and atom at the Fermi level.", "The resistivity times λ is 20.4 × 10⁻¹⁶ Ω m² along b, 91.5 along a and 1100 normal to the ab plane, with a harmonic mean of 49.4. A product of over 999 isn't given as a value, since it is only rough, and the k-mesh's noise can make it far too low.", "The remaining notes are on the crystal's structure and ground state.", "The crystal's relaxation began in space group P-1 with 11 atoms in the primitive cell, and ended within 0.03 Å of the higher symmetry of space group C2/m."]}, "run_times": {"this_property": ["r²SCAN+rVV10 single point with band energies, 18 runs (22 atoms, 208 k-points, spin-polarised): from 58 s (bands at 255 k-points) to 3.8 min (bands at 160 k-points) on 16 vCPUs, summing to 39 min.", "BoltzTraP2, band interpolation and Boltzmann transport, 4 runs (22 atoms, 16 bands): from 5 s (84 irreducible k-points) to 18 s (1,783 irreducible k-points) on 4 vCPUs (AMD EPYC), summing to 33 s.", "Together these used 10 vCPU-hours."]}}